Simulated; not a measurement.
{"formula": "Y8PtGe3Te4", "space_group": "R-3m", "property": "optical response and colour of a metal", "method": {"name": "r²SCAN+rVV10", "program": "dft", "known_error": "In our tests on 21 metals, its reflectance near 633 nm missed the measured one by 4 percentage points in the median, but by 19 to 28 in copper, TiN and AuAl₂, and in an earlier test by 38 in VN."}, "notes": ["The spectrum is that of independent particles, without local fields or spin–orbit coupling. The free electrons' damping isn't calculated, but taken as 0.1 eV. The transitions between bands are smeared by 0.1 eV, and their lifetimes, which would smooth peaks and dips, are left out.", "A reflectance is a flat surface's at normal incidence, and the colour is that of its mirror reflection in daylight. They and ε are means over polarisations. The film is free-standing and has that mean ε, and the sunlight is AM1.5G. The sphere is far smaller than the wavelength, and a value for a range is a mean over photon energy. The dip is the lowest clear local minimum from 390 to 750 nm, and its place is only rough.", "The lowest plasmon is taken as the first energy at which ε₁ rises through zero with an ε₂ under 2, or under 5 if that zero is sharp. The strongest peak of energy loss can lie far higher. Over 8 eV ε₁ often grazes zero, so the plasmon can be many eV wide, and another zero could have counted. Its energy hasn't been tested against measurement."], "structure": {"cell": {"a": 8.418, "c": 21.272}, "sites": [["Y", "6c", 0, 0, 0.2599], ["Y", "18h", 0.1668, 0.8332, 0.5939], ["Pt", "3a", 0, 0, 0], ["Ge", "9e", 0.5, 0, 0], ["Te", "3b", 0, 0, 0.5], ["Te", "9d", 0.5, 0, 0.5]], "relaxed_in": "r²SCAN+rVV10", "starting_structure": "a calculated one from the Alexandria database"}, "values": {"unscreened_plasma_energy_of_free_electrons_eV": 1.75, "polarisation_of_plasmon_and_onset": "none, as they are those of the mean ε", "lowest_plasmon_eV": 14.87, "interband_onset_eV": null, "reflectance_percent": {"450 nm": 35, "550 nm": 34, "633 nm": 37, "650 nm": 37}, "permittivity_at_633_nm": {"ε1": 7.0, "ε2": 10}, "dip_in_reflectance": {"wavelength_nm": 510, "reflectance_percent": 32}, "interband_ε2": {"0.5 eV": 21, "0.75 eV": 12, "1 eV": 9.5, "1.25 eV": 12, "1.5 eV": 11, "2 eV": 10, "3 eV": 10, "5 eV": 9.6}, "colour_CIELAB": {"L*": 65, "a*": 5, "b*": 0, "C*": 5}, "sunlight_absorbed_by_an_opaque_piece_percent": 62, "daylight_through_a_10_nm_film_percent": 43, "width_of_hyperbolic_range_eV": 0.0, "absorption_of_a_small_sphere_in_water_um2_per_um3": {"400 to 700 nm": 13, "700 to 1350 nm": 6.8}, "mean_interband_ε2_from_800_to_2500_nm": 12}, "ground_state": {"method": "r²SCAN+rVV10", "program": "dft", "energy_above_hull_meV_per_atom": 53, "magnetic_order": "none"}, "notes_on_the_results": {"notes": ["The free electrons' plasma energy is 1.75 eV (1.7 across c and 1.8 along c). The mean ε₁ first rises through zero at 0.76 eV, but with an ε₂ of 12 that is too damped to count as a plasmon. The lowest zero that is sharp, or has little loss, is the plasmon at 14.87 eV.", "Up to 8 eV, the mean ε₂ of the transitions between bands has a local peak of 10 at 3.1 eV. It is already over 1 at 0.3 eV, the lowest energy that is looked at, so no onset is given. A clear window, in which it stays under 1 just above the plasmon, is looked for only where the plasmon lies under 5 eV.", "At 633 nm, depending on the polarisation, it reflects 39% across c and 35% along c, a contrast of 4 points.", "The absorption of a small sphere of it in water has no strong, clear peak between 0.5 and 5 eV, but rises to 45 μm² per μm³ by 5 eV. The sphere's plasmon needs ε₁ near −3.5 and a small ε₂.", "From 5.31 eV to 6.08 eV, ε₁ is negative for one polarisation and positive for another, and that is the widest of several such stretches. But to count as hyperbolic it has to be larger in size than ε₂ in both, and no such range is 0.05 eV wide. Within that stretch it comes nearest at 5.96 eV, where ε is −1.2 + 7.2i across c and 0.36 + 7.3i along c.", "The remaining notes are on the crystal's structure and ground state.", "Spin–orbit coupling takes the ground state's density of states at the Fermi level from 0.37 to 0.23 per eV per atom."]}, "run_times": {"this_property": ["r²SCAN+rVV10 single point with independent-particle optics (16 atoms, 5×5×5 k-mesh, 272 bands, k·p interpolation between the k-points): 70 s on 16 vCPUs (Intel Xeon)."]}}